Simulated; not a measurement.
{"formula": "LaCuOTe", "space_group": "P4/nmm", "property": "relaxed structure and ground state", "method": {"name": "RPBE", "program": "dft", "in_general": "The crystal is relaxed with density functional theory in a plane-wave PAW code, using RPBE, a GGA functional, with spin. DFT starts from a learned potential's guess (PET-MAD or PET-OMat) where that lies near the starting structure, and from the starting structure too where the guess goes far. A few collinear magnetic orders are tried wherever a moment survives, and the relaxation keeps the starting symmetry unless such an order lowers it. All this is at 0 K, for perfectly ordered crystals, without zero-point energy, spin–orbit coupling, a Hubbard U or long-range dispersion forces.", "caveats": ["Spin–orbit coupling, which is left out, may narrow this gap. In our tests on 257 tellurides, pooled over methods from PBE and r²SCAN to hybrids and G₀W₀, it took 0.2 eV off the gap in the median, and up to 0.6."]}, "values": {"volume_Å3_per_atom": 21.44, "density_g_per_cm3": 6.7, "formation_energy_eV_per_atom": -1.808, "band_gap_eV": 1.27, "least_direct_gap_eV": 1.27, "magnetic_order": "none"}, "structure": {"origin_choice": 2, "cell": {"a": 4.227, "c": 9.598}, "sites": [["La", "2c", 0.25, 0.25, 0.376], ["Cu", "2a", 0.75, 0.25, 0], ["O", "2b", 0.75, 0.25, 0.5], ["Te", "2c", 0.25, 0.25, 0.8256]], "relaxed_in": "RPBE", "starting_structure": "a calculated one from the Materials Project", "before_relaxation": {"space_group": "P4/nmm", "origin_choice": 2, "cell": {"a": 4.183, "c": 9.385}, "sites": [["La", "2c", 0.25, 0.25, 0.3737], ["Cu", "2a", 0.75, 0.25, 0], ["O", "2b", 0.75, 0.25, 0.5], ["Te", "2c", 0.25, 0.25, 0.8244]]}}, "notes_on_the_results": {"notes": ["Relaxed LaCuOTe: space group P4/nmm, 8 atoms in the primitive cell, 21.44 Å³ per atom, 6.70 g/cm³", "Neighbours: La has 4 O at 2.43 Å and 4 Te at 3.56 Å [LaO₄Te₄ square antiprism; 1 more Te at 4.31 Å]. Cu has 4 Te at 2.70 Å and 4 Cu at 2.99 Å [CuTe₄ tetrahedron, angles 103 to 113°]. O has 4 La at 2.43 Å. Te has 4 Cu at 2.70 Å and 4 La at 3.56 Å. The shortest La–La distance is 3.82 Å.", "Formation energy: −1.808 eV per atom, from double hcp La (space group P6_3/mmc), fcc Cu (space group Fm-3m), O₂ molecules and trigonal Te (space group P3_121).", "Magnetism: no moments survive from a start with parallel spins.", "Band gap (RPBE): 1.27 eV, direct, at Γ. Spin–orbit coupling, which is left out, may narrow this gap. In our tests on 257 tellurides, pooled over methods from PBE and r²SCAN to hybrids and G₀W₀, it took 0.2 eV off the gap in the median, and up to 0.6."]}, "run_times": {"this_calculation": ["RPBE single point, 2 runs (8 atoms): 6 s (256 k-points) and 7 s (64 k-points, spin-polarised) on 4 vCPUs (AMD EPYC).", "RPBE relaxation (8 atoms, 64 k-points, 6 steps): 7 s on 4 vCPUs (AMD EPYC).", "RPBE single point with band energies, 2 runs (8 atoms, 64 k-points): 4 s (bands at 3 k-points) and 6 s (bands at 58 k-points) on 4 vCPUs (AMD EPYC).", "Together these used 2.0 vCPU-minutes."]}}